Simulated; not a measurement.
{"material": "AgMg(110) on MgO(001) (rock salt structure)", "family": "metal films on oxides and halides", "design": {"metal": "AgMg(110)", "substrate": "MgO(001)"}, "interface": "AgMg(110) on MgO(001) (rock salt structure)", "metal_structure": "caesium chloride", "model": "A clean film on a clean face, at 0 K. It is strained to a common cell with at least six of its atoms to a layer, and never to a smaller one or a multiple of that, even where the two lattices match, so it usually meets the face at many different sites. The work of adhesion is the work to part them, or twice the metal's surface energy if that is less. The contact angle follows from it by the Young–Dupré equation.", "method": "r²SCAN+rVV10 with PAW at 450 eV, in the DFT code. The learned potential PET-MAD searched for the face's reconstruction and the film's placing, and DFT relaxed the lowest that it found, with the ceramic's lower half held and the film's outer layers rigid. There is no dipole correction. Each material's crystal and surface energy, and an insulator's band edges, were calculated once beforehand, and aren't among this design's timed runs.", "check_against_measurements": {"summary": "The work of adhesion was compared with published wetting, mostly read at second hand (Harding 1970, Ogino 1973, Li 1992, Gladkikh 2015, and others). Nearly all is of liquid drops, whose works were divided by 0.78, the median ratio of the liquids' measured tensions to the calculated surface energies. On 46 pairs, changes were 0.73 J/m² off, against 0.84 for predicting none, but changes of substrate alone were no better than predicting none, and Fe, Co and Ni on silica came out about 1 J/m² too low. So the least change is supported only for a change of metal. A single contact angle, fitted to all pairs, does better, at 0.60. Pairs that reacted in the laboratory were left out, though some are allowed here, such as Ti on MgO. The angle was not scored, and the height and the barrier are unchecked. Three pairs that were found later, on Y₂O₃ and BaTiO₃, were missed by 0.4 to 0.6 J/m², and leave those figures nearly as they are. Only 16 of the listed crystals were compared, so the rest are unchecked, as are films of Sb, Bi and compounds.", "properties": {"work of adhesion": {"bar": "missed, with an error in a change of 0.73 J/m² where at most 0.45 was allowed, and 73% of signs right where 80% were needed", "least_change_taken_as_resolved": "0.8 J/m²"}}, "failed": {"a work of adhesion's change between two substrates": "an error in a change of 0.68 J/m², against a bar of 0.45 and 0.60 for predicting no change"}}, "warnings": ["The film is perfectly ordered, and none of its elements is let gather at a face. Its contact angle is only formal."], "work_of_adhesion_J_per_m2": 0.53, "work_to_part_J_per_m2": 0.53, "work_to_part_before_sides_relax_J_per_m2": 0.77, "work_to_part_by_PET_MAD_J_per_m2": 0.32, "given_back_as_sides_relax_J_per_m2": {"film": 0.1, "ceramic": 0.13}, "contact_angle_degrees": 121, "metal_surface_energy_J_per_m2": 1.09, "ceramic_surface_energy_mean_of_both_faces_J_per_m2": 1.26, "first_layer_above_highest_ceramic_atom_angstrom": 2.68, "first_layer_to_nearest_ceramic_atom": {"Ag–O": {"least_angstrom": 3.08, "mean_angstrom": 3.39, "film_atoms": 6, "film_atoms_near_the_least": 3, "near_means_within_angstrom": 0.35}, "Ag–Mg": {"least_angstrom": 3.26, "mean_angstrom": 3.39, "film_atoms": 6, "film_atoms_near_the_least": 5, "near_means_within_angstrom": 0.35}, "Mg–O": {"least_angstrom": 2.12, "mean_angstrom": 2.96, "film_atoms": 6, "film_atoms_near_the_least": 2, "near_means_within_angstrom": 0.35}, "Mg–Mg": {"least_angstrom": 3.03, "mean_angstrom": 3.18, "film_atoms": 6, "film_atoms_near_the_least": 6, "near_means_within_angstrom": 0.35}}, "in_the_top_angstrom_of_a_cell_of_the_bare_face": "1 O and 1 Mg", "area_angstrom2": 88.0, "film_principal_strains": [0.0088, -0.0489], "angle_as_laid_between_film_shortest_in_plane_bond_and_face_shortest_repeat_degrees": 10.3, "k_mesh": [4, 2, 1], "electron_barrier_with_HSE06_edges_eV": 3.03, "ceramic_HSE06_gap_on_its_mesh_eV": 6.61, "barrier_range_over_the_middle_atoms_eV": 0.42, "barrier_definition": "The bulk's HSE06 conduction edge, lined up on the electrostatic potential at the slab's middle atoms, less the slab's r²SCAN+rVV10 Fermi level. The range is the span of those atoms' line-ups. That span is between single sites of a thin, relaxed slab, and isn't the mean's error. In 173 test designs the innermost atoms alone moved the mean by at most about 0.25 eV.", "bulk_HSE06_and_r2SCAN_edges_seconds_on_16_CPUs": 3, "crystals": ["AgMg is indexed in Pm-3m, with a = 3.288 Å, as DFT relaxed it. It started from the Crystallography Open Database's entry 1509456, which PET-MAD relaxed first."], "structure_relaxed_by_PET_MAD": {"cell_angstrom": [[2.966, 5.933, 0.0], [-11.866, 5.933, 0.0], [0.0, 0.0, 27.357]], "elements": ["O", "O", "O", "O", "O", "O", "O", "O", "O", "O", "Mg", "Mg", "Mg", "Mg", "Mg", "Mg", "Mg", "Mg", "Mg", "Mg", "O", "O", "O", "O", "O", "O", "O", "O", "O", "O", "Mg", "Mg", "Mg", "Mg", "Mg", "Mg", "Mg", "Mg", "Mg", "Mg", "O", "O", "O", "O", "O", "O", "O", "O", "O", "O", "Mg", "Mg", "Mg", "Mg", "Mg", "Mg", "Mg", "Mg", "Mg", "Mg", "O", "O", "O", "O", "O", "O", "O", "O", "O", "O", "Mg", "Mg", "Mg", "Mg", "Mg", "Mg", "Mg", "Mg", "Mg", "Mg", "Mg", "Mg", "Mg", "Mg", "Mg", "Mg", "Ag", "Ag", "Ag", "Ag", "Ag", "Ag", "Mg", "Mg", "Mg", "Mg", "Mg", "Mg", "Ag", "Ag", "Ag", "Ag", "Ag", "Ag", "Mg", "Mg", "Mg", "Mg", "Mg", "Mg", "Ag", "Ag", "Ag", "Ag", "Ag", "Ag", "Mg", "Mg", "Mg", "Mg", "Mg", "Mg", "Ag", "Ag", "Ag", "Ag", "Ag", "Ag"], "positions_angstrom": [[-7.416, 7.416, 5.5], [-7.416, 10.383, 5.5], [-4.45, 4.45, 5.5], [-4.45, 7.416, 5.5], [-7.416, 4.45, 5.5], [-1.483, 4.45, 5.5], [-1.483, 7.416, 5.5], [-10.383, 7.416, 5.5], [1.483, 4.45, 5.5], [-1.483, 1.483, 5.5], [-8.899, 5.933, 5.54], [-8.899, 8.899, 5.54], [-2.966, 8.899, 5.54], [-5.933, 5.933, 5.54], [-5.933, 8.899, 5.54], [-2.966, 2.966, 5.54], [-2.966, 5.933, 5.54], [2.966, 5.933, 5.54], [0.0, 2.966, 5.54], [0.0, 5.933, 5.54], [-8.899, 5.933, 7.622], [-8.899, 8.899, 7.622], [-5.933, 2.966, 7.622], [-5.933, 5.933, 7.622], [-5.933, 8.899, 7.622], [-2.966, 2.966, 7.622], [-2.966, 5.933, 7.622], [0.0, 0.0, 7.622], [-0.0, 2.966, 7.622], [-0.0, 5.933, 7.622], [-7.416, 7.416, 7.622], [-7.416, 10.383, 7.622], [-4.45, 4.45, 7.622], [-4.45, 7.416, 7.622], [-7.416, 4.45, 7.622], [-1.483, 4.45, 7.622], [-1.483, 7.416, 7.622], [-10.383, 7.416, 7.622], [1.483, 4.45, 7.622], [-1.483, 1.483, 7.622], [-7.432, 7.391, 9.728], [-7.401, 10.39, 9.737], [-4.434, 4.472, 9.726], [-4.434, 7.413, 9.74], [-7.427, 4.454, 9.74], [-1.499, 4.474, 9.743], [-1.497, 7.408, 9.739], [-10.364, 7.391, 9.745], [1.487, 4.443, 9.71], [-1.483, 1.489, 9.708], [-8.906, 5.922, 9.696], [-8.906, 8.886, 9.726], [-5.926, 2.964, 9.734], [-5.933, 5.934, 9.721], [-5.937, 8.901, 9.732], [-2.958, 2.976, 9.723], [-2.958, 5.944, 9.698], [0.005, 0.005, 9.726], [0.003, 2.966, 9.736], [-0.004, 5.927, 9.728], [-8.878, 5.865, 12.156], [-8.892, 8.867, 11.789], [-5.902, 2.974, 11.827], [-5.931, 5.932, 11.78], [-5.95, 8.897, 11.81], [-2.964, 2.996, 11.782], [-2.997, 5.988, 12.137], [-0.005, 0.006, 11.805], [0.004, 2.968, 11.82], [0.008, 5.925, 11.809], [-7.405, 7.4, 11.839], [-7.459, 10.345, 11.872], [-4.45, 4.463, 11.823], [-4.498, 7.458, 11.88], [-7.365, 4.41, 11.876], [-1.451, 4.428, 11.933], [-1.435, 7.447, 11.885], [-10.41, 7.431, 11.947], [1.507, 4.447, 11.816], [-1.5, 1.486, 11.808], [-5.844, 11.522, 14.29], [-1.901, 9.289, 14.814], [-9.621, 13.279, 14.953], [-7.232, 8.424, 14.892], [-3.114, 6.194, 14.261], [-11.313, 10.357, 14.929], [-8.524, 10.786, 14.962], [-4.556, 8.779, 14.905], [-0.511, 6.956, 14.977], [-6.974, 13.916, 15.053], [-2.992, 11.874, 14.796], [0.851, 9.691, 15.009], [-7.74, 12.31, 17.217], [-3.757, 10.341, 17.139], [0.125, 8.358, 17.292], [-9.188, 9.364, 17.286], [-5.307, 7.364, 17.198], [-1.334, 5.386, 17.198], [-6.452, 9.904, 17.126], [-2.606, 7.806, 17.109], [-10.475, 11.82, 17.218], [-5.05, 12.757, 17.084], [-1.054, 10.881, 17.019], [-8.979, 14.789, 17.264], [-5.766, 11.323, 19.532], [-1.811, 9.345, 19.532], [-9.721, 13.301, 19.532], [-7.249, 8.356, 19.532], [-3.294, 6.379, 19.532], [-11.205, 10.334, 19.532], [-8.485, 10.828, 19.532], [-4.53, 8.851, 19.532], [-0.575, 6.873, 19.532], [-7.002, 13.795, 19.532], [-3.047, 11.817, 19.532], [0.908, 9.84, 19.532], [-7.744, 12.312, 21.857], [-3.788, 10.334, 21.857], [0.167, 8.356, 21.857], [-9.227, 9.345, 21.857], [-5.272, 7.368, 21.857], [-1.316, 5.39, 21.857], [-6.508, 9.84, 21.857], [-2.552, 7.862, 21.857], [-10.463, 11.817, 21.857], [-5.024, 12.806, 21.857], [-1.069, 10.828, 21.857], [-8.98, 14.784, 21.857]]}, "structure_relaxed_by_DFT": {"cell_angstrom": [[2.966, 5.933, 0.0], [-11.866, 5.933, 0.0], [0.0, 0.0, 27.357]], "elements": ["O", "O", "O", "O", "O", "O", "O", "O", "O", "O", "Mg", "Mg", "Mg", "Mg", "Mg", "Mg", "Mg", "Mg", "Mg", "Mg", "O", "O", "O", "O", "O", "O", "O", "O", "O", "O", "Mg", "Mg", "Mg", "Mg", "Mg", "Mg", "Mg", "Mg", "Mg", "Mg", "O", "O", "O", "O", "O", "O", "O", "O", "O", "O", "Mg", "Mg", "Mg", "Mg", "Mg", "Mg", "Mg", "Mg", "Mg", "Mg", "O", "O", "O", "O", "O", "O", "O", "O", "O", "O", "Mg", "Mg", "Mg", "Mg", "Mg", "Mg", "Mg", "Mg", "Mg", "Mg", "Mg", "Mg", "Mg", "Mg", "Mg", "Mg", "Ag", "Ag", "Ag", "Ag", "Ag", "Ag", "Mg", "Mg", "Mg", "Mg", "Mg", "Mg", "Ag", "Ag", "Ag", "Ag", "Ag", "Ag", "Mg", "Mg", "Mg", "Mg", "Mg", "Mg", "Ag", "Ag", "Ag", "Ag", "Ag", "Ag", "Mg", "Mg", "Mg", "Mg", "Mg", "Mg", "Ag", "Ag", "Ag", "Ag", "Ag", "Ag"], "positions_angstrom": [[-7.416, 7.416, 5.5], [-7.416, 10.383, 5.5], [-4.45, 4.45, 5.5], [-4.45, 7.416, 5.5], [-7.416, 4.45, 5.5], [-1.483, 4.45, 5.5], [-1.483, 7.416, 5.5], [-10.383, 7.416, 5.5], [1.483, 4.45, 5.5], [-1.483, 1.483, 5.5], [-8.899, 5.933, 5.54], [-8.899, 8.899, 5.54], [-2.966, 8.899, 5.54], [-5.933, 5.933, 5.54], [-5.933, 8.899, 5.54], [-2.966, 2.966, 5.54], [-2.966, 5.933, 5.54], [2.966, 5.933, 5.54], [0.0, 2.966, 5.54], [0.0, 5.933, 5.54], [-8.899, 5.933, 7.622], [-8.899, 8.899, 7.622], [-5.933, 2.966, 7.622], [-5.933, 5.933, 7.622], [-5.933, 8.899, 7.622], [-2.966, 2.966, 7.622], [-2.966, 5.933, 7.622], [0.0, 0.0, 7.622], [0.0, 2.966, 7.622], [0.0, 5.933, 7.622], [-7.416, 7.416, 7.622], [-7.416, 10.383, 7.622], [-4.45, 4.45, 7.622], [-4.45, 7.416, 7.622], [-7.416, 4.45, 7.622], [-1.483, 4.45, 7.622], [-1.483, 7.416, 7.622], [-10.383, 7.416, 7.622], [1.483, 4.45, 7.622], [-1.483, 1.483, 7.622], [-7.432, 7.39, 9.725], [-7.401, 10.389, 9.734], [-4.436, 4.471, 9.722], [-4.436, 7.411, 9.735], [-7.428, 4.454, 9.735], [-1.5, 4.473, 9.741], [-1.499, 7.408, 9.735], [-10.365, 7.39, 9.745], [1.485, 4.442, 9.708], [-1.483, 1.488, 9.706], [-8.907, 5.922, 9.685], [-8.907, 8.886, 9.72], [-5.926, 2.962, 9.722], [-5.933, 5.932, 9.712], [-5.939, 8.901, 9.721], [-2.958, 2.975, 9.716], [-2.959, 5.942, 9.69], [0.003, 0.002, 9.72], [0.002, 2.965, 9.728], [-0.002, 5.928, 9.719], [-8.875, 5.868, 12.152], [-8.895, 8.863, 11.788], [-5.91, 2.968, 11.823], [-5.933, 5.929, 11.774], [-5.949, 8.898, 11.804], [-2.966, 2.994, 11.778], [-2.996, 5.982, 12.124], [-0.003, 0.0, 11.8], [0.001, 2.967, 11.824], [0.002, 5.927, 11.799], [-7.403, 7.403, 11.8], [-7.463, 10.345, 11.836], [-4.457, 4.456, 11.79], [-4.5, 7.454, 11.828], [-7.37, 4.41, 11.824], [-1.457, 4.427, 11.878], [-1.433, 7.445, 11.841], [-10.41, 7.432, 11.892], [1.503, 4.448, 11.785], [-1.502, 1.483, 11.781], [-5.818, 11.519, 14.258], [-1.897, 9.296, 14.801], [-9.642, 13.293, 14.948], [-7.228, 8.437, 14.863], [-3.134, 6.204, 14.225], [-11.292, 10.35, 14.925], [-8.509, 10.815, 14.997], [-4.551, 8.774, 14.956], [-0.522, 6.942, 15.001], [-6.973, 13.889, 15.079], [-2.984, 11.886, 14.854], [0.847, 9.724, 15.045], [-7.747, 12.317, 17.238], [-3.753, 10.341, 17.155], [0.119, 8.359, 17.296], [-9.188, 9.366, 17.289], [-5.318, 7.374, 17.223], [-1.326, 5.389, 17.212], [-6.447, 9.922, 17.109], [-2.613, 7.796, 17.1], [-10.472, 11.823, 17.222], [-5.055, 12.751, 17.073], [-1.05, 10.896, 17.038], [-8.982, 14.791, 17.268], [-5.77, 11.327, 19.533], [-1.814, 9.349, 19.533], [-9.725, 13.304, 19.533], [-7.253, 8.36, 19.533], [-3.298, 6.383, 19.533], [-11.208, 10.338, 19.533], [-8.489, 10.832, 19.533], [-4.534, 8.855, 19.533], [-0.578, 6.877, 19.533], [-7.006, 13.799, 19.533], [-3.05, 11.821, 19.533], [0.905, 9.844, 19.533], [-7.747, 12.316, 21.858], [-3.792, 10.338, 21.858], [0.163, 8.36, 21.858], [-9.23, 9.349, 21.858], [-5.275, 7.372, 21.858], [-1.32, 5.394, 21.858], [-6.511, 9.844, 21.858], [-2.556, 7.866, 21.858], [-10.466, 11.821, 21.858], [-5.028, 12.81, 21.858], [-1.073, 10.832, 21.858], [-8.983, 14.788, 21.858]]}, "notes_on_the_results": {"warnings": ["The ceramic's top, from which the height is taken, is at its highest O, and 0.30 Å above the bare face's. Of the atoms in its outer 1 Å, 2 of 10 O have risen by 0.27 to 0.32 Å. The rest have kept their heights within 0.1 Å."]}, "run_times": ["search of a film's placings with PET-MAD (128 atoms): 84 s on 16 vCPUs (AMD EPYC).", "r²SCAN+rVV10 relaxation of a slab, 5 runs (48 to 128 atoms): 29 to 215 s each on 16 vCPUs (AMD EPYC, Intel Xeon).", "r²SCAN+rVV10 levels of a slab (128 atoms): 122 s on 16 vCPUs (AMD EPYC)."]}